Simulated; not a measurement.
{"formula": "Al(SH)S", "space_group": "Pm", "property": "band gap", "method": {"name": "HSE06, without phonons or spin–orbit coupling, but for the values that name the coupling", "program": "dft", "known_error": "In our tests on crystals other than halides to which it gave 4 to 6 eV, HSE06 missed 14 measured band gaps by 0.4 eV on average, nearly always too narrow, and 28 edges of absorption by as much, either way."}, "notes": ["HSE06's band edges were sought on its k-mesh, at points where the ground state's bands lie at or near their edges, and where its own levels pointed to a narrower gap. So a place that symmetry doesn't fix is usually taken from those bands, and is only rough.", "Coordinates of k are in the reciprocal axes of the conventional cell."], "structure": {"cell": {"a": 5.156, "b": 5.856, "c": 5.126, "beta": 89.88}, "sites": [["Al", "2c", 0, 0.2499, 0], ["H", "1a", 0.0912, 0, 0.555], ["H", "1b", 0.4557, 0.5, 0.0504], ["S", "1a", 0.2622, 0, 0.7637], ["S", "1a", 0.787, 0, 0.2449], ["S", "1b", 0.2613, 0.5, 0.2379], ["S", "1b", 0.7827, 0.5, 0.7608]], "relaxed_in": "r²SCAN+rVV10", "starting_structure": "a calculated one from the Open Quantum Materials Database"}, "values": {"band_gap_eV": 4.64, "gap_type": "indirect", "valence_top_at": "near k = (0.5, 0.4, 0.5)", "conduction_bottom_at": "Γ", "least_direct_gap_eV": 4.85, "least_direct_gap_at": "Γ", "band_gap_with_spin_orbit_eV": 4.63}, "ground_state": {"method": "r²SCAN+rVV10", "program": "dft", "energy_above_hull_meV_per_atom": 46, "band_gap_eV": 3.98, "magnetic_order": "none"}, "notes_on_the_results": {"notes": ["The gap with spin–orbit coupling is HSE06's, less the 0.01 eV that the coupling takes from the gap in r²SCAN on this structure."]}, "run_times": {"this_property": ["HSE06 single point with band energies (8 atoms, 36 k-points, bands at 4 k-points): 9 s on 16 vCPUs (Intel Xeon).", "r²SCAN single point, 2 runs (8 atoms): 7 s (72 k-points) and 13 s (250 k-points) on 4 vCPUs (Intel Xeon).", "r²SCAN single point with band energies, 2 runs (8 atoms, 72 k-points): 12 s (bands at 19 k-points) and 15 s (bands at 126 k-points) on 4 vCPUs (Intel Xeon).", "r²SCAN+SOC single point with band energies (8 atoms, 72 k-points, with a search for the band edges over many further k-points): 19 s on 16 vCPUs (Intel Xeon).", "Together these used 11 vCPU-minutes.", "Of these, the runs added for a study of the band edges with spin–orbit coupling (methods run: r²SCAN, r²SCAN+SOC) used 8.2 vCPU-minutes.", "A calculation may also rest on runs that weren't added for it."]}}